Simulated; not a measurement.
{"film": "amorphous In–Ga oxide (In:Ga = 1:1)", "defect": "an oxygen vacancy", "method": "Plane-wave PAW DFT in VASP 6.6.1, with the potentials In_d, Ga_d_GW, Zn, O and H, at 450 eV, in a periodic amorphous cell of about 72 metal atoms, made self-consistent at the one k-point (¼, ¼, ¼). Each run begins with a rough one in PBEsol, which in a charged cell gives a BRMIX warning, as it starts from neutral atoms. Every run is a single point at a structure that r²SCAN relaxed in our DFT code, in a cell that a learned potential had quenched. A defect's structure is a minimum from a search about one site. It needn't be the lowest there, nor its charge the stable one. The cell has one defect for about 100 O, and a uniform background cancels any charge. Its O are matched to the perfect film's by the least movement, which also names any vacant site, and a distance from the defect is from the nearest of that site and its H. r²SCAN and LAK are meta-GGAs, and HSE06 is a screened hybrid. A hyperfine coupling, as ESR or ENDOR sees it, is between the cell's one unpaired electron and a nucleus, with the atoms at rest, scalar relativity and no spin–orbit coupling. It has an isotropic (Fermi contact) part and a dipolar one, and its principal values include both. The core's polarisation is included for O, and left out for the metals. The nuclear g-factors are 5.586 for ¹H, −0.758 for ¹⁷O, 1.231 for ¹¹⁵In, 1.344 for ⁶⁹Ga and 0.350 for ⁶⁷Zn, from PySCF's table. An atom's spin is that within its own sphere, so the atoms' spins add up to less than one, and H's small sphere holds only about 37% of a neutral H atom's. The spread is the share of the atoms over which the spin lies, by the participation ratio of their spins' sizes. The pattern's standard deviation is that in field of all the ESR lines together, resolved splittings included, from the couplings of all the cell's In, Ga and H, taken as those isotopes, over all directions, at a g of 2 and in a much greater field. It isn't one line's width, and where one nucleus gives most of it, ESR may see separate lines. In, Ga and Zn count as bonded to O within 2.65, 2.35 and 2.5 Å, and to H within 2.45, 2.2 and 2.25, and H to O within 1.3.", "film's_making": "The film is modelled by 8 cubic, periodic and stoichiometric cells of 180 atoms, with no surface and no hydrogen of their own. A learned potential cooled each from a melt, at 10 K/ps from 1,900 to 700 K, at no pressure. r²SCAN relaxed the cells to zero pressure, though a cube keeps a shear stress of about 1 GPa, and aged them: it put a vacancy (neutral, and +2) or a proton at each O, or a hydride beside each metal atom, relaxed, undid that and relaxed again, and kept any form that was over 0.04 eV lower with no O–O or metal–metal bond. A wider search can still find lower ones. A sputtered or ALD film isn't made so, and its structure may differ.", "known_errors": "Such a form is almost never the stable one, and many sites have none. Of about 2,100, 99% lay over the mean of the two neighbouring charges in HSE06, and a neutral H atom by 1.7 to 3.2 eV. In eight small radicals in r²SCAN, each element's largest principal values were on average within 3% of those of PySCF with all electrons. In another, whose spin lies in a p orbital of O, r²SCAN's isotropic part there was 50% too large, and HSE06's 4%. At a Zn with spin in its d shell, the core's term that is left out can exceed the isotropic coupling. In six defects' cells in r²SCAN, four k-points moved the largest isotropic coupling by at most 3%, though in three the gap closed, so a larger cell, which wasn't tried, might not hold the electron so. LAK's and HSE06's values are at r²SCAN's structure, and would differ at their own. No second code has repeated a film.", "lab_check": "Against the largest principal values at ten nuclei, of interstitial Zn in ZnSe, H in CaF₂, muonium in MgO and the radicals ZnH, GaO and InO, HSE06's median miss was 5%, with eight within 30%, which passes our bars of 15% and three quarters. r²SCAN's was 5%, and LAK's 6%. But the only Ga and In among them, in GaO and InO, were 46 and 68% too small in HSE06, 30 and 44% in r²SCAN, and 10 and 12% in LAK. We found no measured coupling of a vacancy, or in a film.", "series": "Hyperfine couplings: oxygen vacancies in amorphous In–Ga oxide (In:Ga = 1:1)", "cell": {"name": "cell 5, site 99", "atoms_with_no_defect": "In36 Ga36 O108", "side_Å": 13.21, "film's_density_g/cm³": 6.02}, "charge": "+1", "metals_about_the_vacant_site_in_the_perfect_film": "Ga3", "atoms_within_4_Å_of_the_defect_or_described_below,_by_their_numbers_in_this_cell,_xyz_in_Å": "the vacant site: 0.00 0.00 0.00; O 175: 0.00 1.12 -1.49; Ga 43: -0.41 -1.50 1.24; Ga 57: 1.42 1.39 -0.32; O 112: 2.43 -0.09 -0.05; Ga 67: -0.63 -0.39 -2.32; O 142: -2.27 -1.42 1.10; O 149: 0.96 2.53 1.04; O 72: 0.53 -1.78 -2.45; O 131: -2.40 -0.68 -1.88; O 130: 0.14 -3.24 0.73; O 166: -2.80 1.83 0.55; In 20: -3.41 -0.08 -0.16; O 118: -0.47 1.22 3.23; O 117: -0.02 -1.58 3.11; O 94: 1.93 2.67 -1.62; Ga 69: 1.18 2.07 2.83; Ga 70: 0.18 2.97 -2.40; O 162: 2.76 1.09 2.53; In 7: -0.75 -4.71 1.91; Ga 58: -3.53 -1.84 2.38; In 35: 2.15 -3.69 0.19", "about_this_form": ["A wider search in r²SCAN has since found a lower form at this site and charge.", "In r²SCAN this form's highest filled level lies over the conduction edge or within 0.6 eV of it, so in a larger cell the band may take its electrons."], "electrons": "one more than O²⁻, OH⁻, H⁻ and H₂ need", "spin's_spread": {"r²SCAN": 0.022, "LAK": 0.023, "HSE06": 0.019}, "atom_with_the_most_spin_in_its_sphere": {"r²SCAN": "Ga 43", "LAK": "Ga 43", "HSE06": "Ga 43"}, "nuclei,_which_are_any_H_and_the_atoms_with_the_most_spin_or_contact_density": [{"nucleus": "⁶⁹Ga of atom 43", "neighbours": "O at 1.86, 1.89 and 1.91 Å; nearest metal Ga at 3.13 Å", "from_the_defect_Å": 1.99, "in_the_perfect_film": "O at 1.85, 1.86, 1.87 and 1.89 Å; nearest metal Ga at 3.13 Å", "moved_from_there_Å": 0.15, "spin_in_s,_p_and_d": {"r²SCAN": "0.174 0.117 -0.001", "LAK": "0.181 0.115 -0.002", "HSE06": "0.186 0.120 0.003"}, "isotropic_coupling_MHz": {"r²SCAN": 3431, "LAK": 3628, "HSE06": 3635}, "principal_values_MHz": {"r²SCAN": [3359, 3360, 3572], "LAK": [3551, 3551, 3781], "HSE06": [3560, 3561, 3785]}}, {"nucleus": "¹⁷O of atom 142", "neighbours_(and_how_many_O_each_metal_has)": "Ga at 1.85 Å (4 O), Ga at 1.86 Å (3 O), In at 2.16 Å (5 O)", "from_the_defect_Å": 2.89, "in_the_perfect_film": "Ga at 1.85 Å (4 O), Ga at 1.85 Å (4 O), In at 2.19 Å (5 O)", "moved_from_there_Å": 0.1, "spin_in_s,_p_and_d": {"r²SCAN": "0.010 0.038 0.000", "LAK": "0.010 0.044 0.000", "HSE06": "0.011 0.038 0.000"}, "isotropic_coupling_MHz": {"r²SCAN": -93, "LAK": -95, "HSE06": -98}, "principal_values_MHz": {"r²SCAN": [-85, -85, -108], "LAK": [-87, -87, -111], "HSE06": [-90, -91, -115]}}, {"nucleus": "¹⁷O of atom 117", "neighbours_(and_how_many_O_each_metal_has)": "Ga at 1.89 Å (4 O), Ga at 1.91 Å (3 O), Ga at 2.02 Å (5 O)", "from_the_defect_Å": 3.48, "in_the_perfect_film": "Ga at 1.86 Å (4 O), Ga at 1.89 Å (4 O), Ga at 2.02 Å (5 O)", "moved_from_there_Å": 0.29, "spin_in_s,_p_and_d": {"r²SCAN": "0.005 0.037 0.000", "LAK": "0.006 0.042 0.000", "HSE06": "0.006 0.038 0.000"}, "isotropic_coupling_MHz": {"r²SCAN": -49.1, "LAK": -51.4, "HSE06": -53.2}, "principal_values_MHz": {"r²SCAN": [-41.0, -41.3, -65.0], "LAK": [-43.0, -43.2, -67.9], "HSE06": [-44.9, -45.0, -69.7]}}, {"nucleus": "¹¹⁵In of atom 7", "neighbours": "O at 2.04, 2.08, 2.09, 2.22 and 2.29 Å; nearest metal Ga at 3.24 Å", "from_the_defect_Å": 5.14, "in_the_perfect_film": "O at 2.03, 2.09, 2.09, 2.23 and 2.29 Å; nearest metal Ga at 3.23 Å", "moved_from_there_Å": 0.14, "spin_in_s,_p_and_d": {"r²SCAN": "0.010 0.003 0.001", "LAK": "0.010 0.004 0.001", "HSE06": "0.010 0.004 0.001"}, "isotropic_coupling_MHz": {"r²SCAN": 324, "LAK": 278, "HSE06": 293}, "principal_values_MHz": {"r²SCAN": [320, 321, 332], "LAK": [273, 273, 286], "HSE06": [289, 289, 302]}}, {"nucleus": "⁶⁹Ga of atom 58", "neighbours": "O at 1.81, 1.84, 1.85 and 1.89 Å; nearest metal Ga at 3.08 Å", "from_the_defect_Å": 4.64, "in_the_perfect_film": "O at 1.81, 1.85, 1.85 and 1.89 Å; nearest metal Ga at 3.09 Å", "moved_from_there_Å": 0.09, "spin_in_s,_p_and_d": {"r²SCAN": "0.007 0.005 0.001", "LAK": "0.006 0.005 0.001", "HSE06": "0.006 0.005 0.001"}, "isotropic_coupling_MHz": {"r²SCAN": 133, "LAK": 126, "HSE06": 123}, "principal_values_MHz": {"r²SCAN": [129, 130, 140], "LAK": [121, 122, 134], "HSE06": [119, 119, 130]}}, {"nucleus": "¹¹⁵In of atom 35", "neighbours": "O at 2.05, 2.09, 2.13, 2.18 and 2.20 Å; nearest metal In at 3.35 Å", "from_the_defect_Å": 4.28, "in_the_perfect_film": "O at 2.06, 2.08, 2.16, 2.17 and 2.19 Å; nearest metal In at 3.37 Å", "moved_from_there_Å": 0.03, "spin_in_s,_p_and_d": {"r²SCAN": "0.002 0.000 0.000", "LAK": "0.002 0.000 0.000", "HSE06": "0.002 0.000 0.000"}, "isotropic_coupling_MHz": {"r²SCAN": 71.9, "LAK": 52.6, "HSE06": 66.0}, "principal_values_MHz": {"r²SCAN": [71.4, 71.4, 72.9], "LAK": [52.0, 52.1, 53.6], "HSE06": [65.3, 65.5, 67.3]}}], "ESR_pattern's_standard_deviation_mT": {"whole": {"r²SCAN": 142.4, "LAK": 148.5, "HSE06": 149.1}, "without_the_nucleus_that_adds_most": {"r²SCAN": 38.6, "LAK": 32.1, "HSE06": 33.6}}, "run_times": ["r²SCAN single point with spin, and hyperfine couplings, in VASP (179 atoms): 1,402 s on 16 vCPUs (Intel Xeon).", "LAK single point with spin, and hyperfine couplings, in VASP (179 atoms): 2,203 s on 16 vCPUs (AMD EPYC).", "HSE06 single point with spin, and hyperfine couplings, in VASP (179 atoms): 4,403 s on 32 vCPUs (AMD EPYC)."]}